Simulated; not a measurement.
{"formula": "Fe3Ni12Cu", "space_group": "P4/mmm", "property": "orbital make-up of the electronic states", "method": {"name": "r²SCAN, with Löwdin's projections of the states", "program": "our DFT code", "known_error": "In our tests on 61 crystals, our DFT code and VASP agreed within 0.05 eV on a centre and 1 point on a share nine times in ten, but another choice of orbitals often changes a share by 10 to 60% of itself, and typically moves a centre by 0.1 eV, or by 0.3 for an early metal's d and 0.7 for a metal's p."}, "notes": ["Our DFT code projects the states on free atoms' orbitals, made orthogonal by Löwdin's method, and our own script averages over energy, so counts and shares are approximate.", "A shell's centre is the mean energy of the middle 80% of its filled states, over all its element's atoms, and its marks are the means around their 10% and 90% points. Its count includes its share of the bonds, so a formally empty shell has one too.", "Energies are from the Fermi level, and states are counted down to −12 eV. A shell may have gaps between its marks, so its centre is a mean and needn't be a level. Weight in a distant band can pull a mark far out, and the centre too.", "Densities of states are of both spins, and are converged to about 5%, except beside narrow peaks and in dips. Those at the Fermi level are averaged over about 0.1 eV, so beside a steep edge they take in its tail.", "The rest of the states lies in shells that aren't named, such as most elements' outer s, or in no orbital, as between the atoms. Most metals' empty p shells aren't projected on, so their neighbours' counts and shares take in part of that weight.", "The remaining notes are on the crystal's structure and ground state.", "r²SCAN puts the magnetic metals Cr, Fe and Co too low in energy beside many of their compounds, so one that has been made can seem unstable, most of all where that element is among its competing phases.", "r²SCAN can give a metal moments that are too large, or that the real one lacks, and can choose the wrong order."], "structure": {"cell": {"a": 3.512, "c": 14.021}, "sites": [["Fe", "1a", 0, 0, 0], ["Fe", "2g", 0, 0, 0.2525], ["Ni", "1c", 0.5, 0.5, 0], ["Ni", "1d", 0.5, 0.5, 0.5], ["Ni", "2h", 0.5, 0.5, 0.2496], ["Ni", "4i", 0, 0.5, 0.1251], ["Ni", "4i", 0, 0.5, 0.3742], ["Cu", "1b", 0, 0, 0.5]], "relaxed_in": "r²SCAN", "starting_structure": "a calculated one from the Alexandria database"}, "values": {"filled_shells": {"Fe 3d": {"electrons_per_atom": 6.6, "centre_eV": -3.72, "lower_mark_eV": -5.5, "upper_mark_eV": -1.4}, "Ni 3d": {"electrons_per_atom": 8.8, "centre_eV": -2.36, "lower_mark_eV": -4.4, "upper_mark_eV": -0.9}, "Cu 3d": {"electrons_per_atom": 9.7, "centre_eV": -3.06, "lower_mark_eV": -4.5, "upper_mark_eV": -1.3}}, "states_at_the_fermi_level_per_eV_per_atom": 0.62, "mean_states_per_eV_per_atom_in_ranges_from_the_fermi_level": {"−1.5 to 0 eV": 1.45, "−0.3 to 0 eV": 0.59, "0 to 0.3 eV": 0.74, "0 to 1.5 eV": 0.85}, "shares_at_the_fermi_level_percent": {"Ni 3d": 72, "Fe 3d": 9, "Cu 3d": 3, "the rest": 16}, "states_at_the_fermi_level_per_eV_per_atom_of_its_element": {"Fe 3d": 0.29, "Ni 3d": 0.6, "Cu 3d": 0.32}}, "ground_state": {"method": "r²SCAN", "program": "our DFT code", "energy_above_hull_meV_per_atom": 10, "magnetic_order": "ferromagnetic"}, "notes_on_the_results": {"notes": ["Within 1.5 eV of the Fermi level the density of states, per eV and atom and averaged over about 0.1 eV, is highest (2.83) at the lower end of that range. Within 1.5 eV of the Fermi level it is lowest (0.49) at the upper end of that range."]}, "run_times": {"this_property": ["Our DFT code, r²SCAN single point with density of states (16 atoms, 300 k-points, 1,805-point k-mesh for the density of states, spin-polarised): 1.7 min on 16 vCPUs (Intel Xeon)."]}}